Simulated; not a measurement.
{"formula": "LiRaAs", "space_group": "P6_3/mmc", "property": "refractive index and optical absorption", "method": {"name": "r²SCAN+rVV10 by independent particles, moved to HSE06's gap, without excitons, local fields, phonons or spin–orbit coupling", "program": "dft", "known_error": "In our tests on 54 crystals with direct gaps over 1.2 eV, it missed the refractive index measured below the gap by 3% on average, while Abbe numbers were about a quarter too high, and absorption near the edge was often only half the measured."}, "notes": ["The onsets share the error of HSE06's gap. In our tests on 150 semiconductors to which it gave 1 to 4 eV, HSE06 missed the measured gap by 0.3 eV on average, and was up to about 1 eV too narrow in ionic ones.", "The remaining notes are on the crystal's structure and ground state.", "Nearly all the compounds of Ra from which the hull is built are copies of like elements' compounds, so a missing competing phase is likelier than usual.", "The gap in r²SCAN+rVV10 is typically 20 to 30% too narrow, by our tests.", "With spin–orbit coupling a gap in r²SCAN+rVV10 is usually too narrow, so it needn't be nearer the real one than the gap without."], "caution": "Some of these results are doubtful; see the notes after them.", "values": {"refractive_index_at_long_wavelengths": 2.84, "electronic_permittivity": 8.08, "refractive_index_at_589_nm": 3.61, "refractive_index_at_589_nm_by_polarisation": {"across c": 3.65, "along c": 3.53}, "birefringence_at_long_wavelengths": 0.257, "birefringence_at_589_nm": 0.111, "abbe_number": null, "onset_of_direct_absorption_at_1_per_μm_eV": 1.33, "onset_above_band_gap_eV": 0.03, "onset_of_direct_absorption_at_10_per_μm_eV": 2.1, "direct_absorption_at_589_nm_per_μm": 10, "efficiency_of_an_ideal_solar_cell_0.5_μm_thick_by_direct_absorption_percent": 31.3}, "structure": {"cell": {"a": 4.678, "c": 9.174}, "sites": [["Li", "2c", "1/3", "2/3", 0.25], ["Ra", "2a", 0, 0, 0], ["As", "2d", "1/3", "2/3", 0.75]], "relaxed_in": "r²SCAN+rVV10", "starting_structure": "a guess, made by putting other elements into another crystal's structure, with its cell estimated from like compounds, by learned potentials and a fit to DFT's volumes"}, "ground_state": {"method": "r²SCAN+rVV10", "program": "dft", "energy_above_hull_meV_per_atom": 0, "magnetic_order": "none"}, "notes_on_the_results": {"notes": ["Every transition is moved up by 0.19 eV, which makes the least direct gap 1.30 eV, as in HSE06. That is also its band gap.", "The transition across r²SCAN+rVV10's least direct gap, at Γ, is allowed: its Kane energy 2|p|²/m is 5.23 eV, as a mean over polarisations (1.6 across c and 12 along c). That is summed over the 3 transitions within about 0.03 eV of the lowest.", "Some polarisation reaches 1 per μm at 1.31 eV, and at 1.85 eV all of them do, a spread of 0.55 eV. By axis, it is first reached at 1.85 eV across c and 1.31 eV along c.", "Up to 8 eV, the mean ε₂, smoothed by 0.1 eV, has peaks of 9.2 at 3.1 eV, 9.1 at 4.1 eV and 8.4 at 5.6 eV.", "Light of 589 nm lies above the direct gap, so the index there is the real part of a complex one, which we haven't tested and which can change fast with the wavelength. The mean index rises by 0.1582 from 656 to 486 nm, for an Abbe number of 16.5, which doesn't count, since the crystal absorbs at or near those wavelengths.", "Sunlight (AM1.5G) offers 35.9 mA/cm² above the band gap of 1.30 eV, of which a film 500 nm thick on a mirror, with no reflection at its front, absorbs 34.0. With only the radiative loss of a perfect absorber with that gap, a film's efficiency would be 31.3%.", "Spin–orbit coupling, which is left out, narrows the least direct gap by 0.15 eV, and may move the onsets by as much."]}, "run_times": {"this_property": ["HSE06 single point with band energies (6 atoms, 108 k-points, bands at 1 k-point): 20 s on 16 vCPUs (Intel Xeon).", "r²SCAN+rVV10 single point with independent-particle optics, 2 runs (6 atoms, 108 k-points): 36 s (1 k-point for the optics, 21 empty bands) and 6.0 min (42 empty bands, k·p interpolation between the k-points) on 4 vCPUs (Intel Xeon).", "Together these used 32 vCPU-minutes."]}}